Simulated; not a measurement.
{"formula": "LaY3In4", "space_group": "Pmma", "property": "magnetic ground state among collinear orders", "method": {"name": "r²SCAN", "program": "dft", "known_error": "On metals with no moment on V to Ni or in an f shell in our tests, it told rightly whether a magnet has a net moment or is an antiferromagnet in 4 of 7, gave moments to 7 of 18 that have no magnetic order, and made weak magnets' moments several times too large. Its competing phases and elements may have used any of our builds. Put on one zero, their energies agreed within 0.13 meV per atom in nine of ten, but about one magnetic run in fifty ended in another state."}, "notes": ["The moments are spins alone, and a site's is that within a sphere whose radius is about 0.4 of its atom's shortest bond.", "A label such as Y1 counts that element's sites, in the structure's order."], "caution": "Some of these results are doubtful; see the notes after them.", "values": {"magnetic_order": "ferromagnetic", "kind_of_order_is_decided_in_this_method": false, "net_moment_μB_per_formula_unit": 0.28, "magnetisation_T": 0.015, "site_moments_μB": {"La": 0.12, "Y1": 0.04, "Y2": 0.05, "Y3": -0.04}, "spin_polarisation_at_fermi_level_percent": -7, "list_of_orders": [{"order": "parallel spins", "energy_meV_per_magnetic_atom": -6.4}, {"order": "no moments", "energy_meV_per_magnetic_atom": 0}]}, "structure": {"cell": {"a": 10.853, "b": 7.249, "c": 5.586}, "sites": [["La", "2a", 0, 0, 0], ["Y", "2b", 0, 0.5, 0], ["Y", "2e", 0.25, 0, 0.4234], ["Y", "2f", 0.25, 0.5, 0.4096], ["In", "4h", 0, 0.264, 0.5], ["In", "4k", 0.25, 0.2635, 0.9025]], "relaxed_in": "r²SCAN", "starting_structure": "a calculated one from the Alexandria database"}, "ground_state": {"method": "r²SCAN", "program": "dft", "energy_above_hull_meV_per_atom": 30}, "notes_on_the_results": {"notes": ["By their coarse meshes of k-points, the list's energies can be several meV off.", "The polarisation is averaged over about 0.1 eV, and is negative since it favours the minority spin.", "The magnetic order is undecided, since the lowest states are too close to rank with confidence. The values are for one of them. DFT often gives a metal weak moments that the real one lacks, so this one's may not be real.", "No state is clearly lower than this one, of those found from eight collinear starts. The list's distances and energies, per La, are from rougher runs with fewer k-points, on the structure relaxed from parallel spins. With the full k-points, and relaxed only where that promised a gain, the best other state lies 3.8 meV per La higher. One rougher run, whose opposed spins are slight within the atomic spheres, ended 1.1 meV per La above parallel spins, and isn't counted among the other states."]}}